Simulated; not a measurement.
{"formula": "Cs2BiCuBr6", "space_group": "Fm-3m", "property": "relaxed structure and formation energy", "method": {"name": "r²SCAN+rVV10", "program": "dft"}, "notes": ["A learned potential took the relaxation's first steps, and DFT finished it. No distortion of lower symmetry was looked for, except any that an order of spins or orbitals brings, so the crystal may be unstable against one.", "The values with spin–orbit coupling rest on a further run, with no atom moved. All the others leave it out. In our tests on four compounds of Pb, formation energies lay 0.12 eV per atom below measured enthalpies on average without the coupling, and 0.03 below with it.", "The hull is built from a list of measured and predicted phases of these elements, in the same method. Most of those were relaxed by a learned potential and then loosely by DFT, which in a few left the potential's cell as it was.", "In our tests the cohesive energies of 22 transition metals missed by 0.4 eV per atom on average, and a compound carries its elements' errors in proportion.", "Without spin–orbit coupling, which lowers free atoms of Tl, Pb, Bi and Po, the cohesive energy is too high.", "The formation energy is relative to bcc Cs, rhombohedral Bi, fcc Cu and solid Br₂.", "Our list of phases has no other structure of this formula, so none was compared.", "The relaxed crystal is itself among the listed phases, one from the Materials Project.", "r²SCAN binds monovalent Cu in halides too weakly against divalent Cu and the metal, by 0.3 to 0.5 eV for each Cu atom in our tests against measurement. So it makes the real CuCl, CuBr and CuI unstable, and halides with less Cu too stable.", "r²SCAN+rVV10 puts Cu's and Ag's filled d levels too high, so such a compound's gap is typically 1 to 2 eV too narrow, and can close.", "With spin–orbit coupling a gap in r²SCAN+rVV10 is usually too narrow, so it needn't be nearer the real one than the gap without."], "values": {"formation_energy_eV_per_atom": -1.269, "energy_above_hull_meV_per_atom": 12, "cohesive_energy_eV_per_atom": 2.98, "band_gap_eV": 0.85, "gap_is_direct": false, "least_direct_gap_eV": 1.76, "density_g_per_cm3": 5.14, "volume_Å3_per_atom": 32.85, "magnetic_order": "none", "formation_energy_with_spin_orbit_eV_per_atom": -1.238, "band_gap_with_spin_orbit_eV": 0.71, "least_direct_gap_with_spin_orbit_eV": 1.12, "dimensions_of_bonding": 3, "is_polar": false, "nearest_neighbours_Å": {"Cu–Br": 2.62, "Bi–Br": 2.86, "Cs–Br": 3.87}, "neighbours": {"Cs": "12 Br at 3.87 Å [CsBr₁₂ cuboctahedron]", "Bi": "6 Br at 2.86 Å [BiBr₆ octahedron]", "Cu": "6 Br at 2.62 Å [CuBr₆ octahedron]", "Br": "1 Cu at 2.62 Å, 1 Bi at 2.86 Å (Cu–Br–Bi 180°) and 4 Cs at 3.87 Å"}, "lowest_mixture_of_other_formulas": [{"formula": "Cs3Bi2Br9", "space_group": "P6_3/mmc", "share_of_atoms": 0.467, "formation_energy_eV_per_atom": -1.427, "structure_is_by_analogy": true}, {"formula": "Cs3BiBr6", "space_group": "P4_2/m", "share_of_atoms": 0.333, "formation_energy_eV_per_atom": -1.632, "structure_is_from": "OQMD"}, {"formula": "Cu3Br4", "space_group": "P-43m", "share_of_atoms": 0.175, "formation_energy_eV_per_atom": -0.405, "structure_is_from": "OQMD"}, {"formula": "Cu", "share_of_atoms": 0.025}], "energy_above_that_mixture_meV_per_atom": 12}, "structure": {"cell": {"a": 10.953}, "sites": [["Cs", "8c", 0.25, 0.25, 0.25], ["Bi", "4a", 0, 0, 0], ["Cu", "4b", 0.5, 0.5, 0.5], ["Br", "24e", 0.2609, 0, 0]], "relaxed_in": "r²SCAN+rVV10", "before_relaxation": {"source": "a calculated one from the Alexandria database", "space_group": "Fm-3m", "cell": {"a": 11.169}, "sites": [["Cs", "8c", 0.25, 0.25, 0.25], ["Bi", "4a", 0, 0, 0], ["Cu", "4b", 0.5, 0.5, 0.5], ["Br", "24e", 0.2598, 0, 0]]}}, "notes_on_the_results": {"notes": ["Through its 6 Br, Bi shares corners with 6 Cu. Through its 6 Br, Cu shares corners with 6 Bi. That count leaves out Cs.", "The Cs₃Bi₂Br₉ in the mixture lies 4 meV per atom below a measured form, which is in space group P-3m1 (COD 2106376).", "No moments survive from a start with parallel spins.", "The band gap is indirect, from X to L. The least direct gap lies at L."], "on_the_method": {"known_error": "On compounds with a large volume per atom in our tests, it missed measured formation enthalpies by 0.06 eV per atom and volumes by 1.7% on average. Its competing phases and elements may have used any of our builds. Put on one zero, their energies agreed within 0.13 meV per atom in nine of ten, but about one magnetic run in fifty ended in another state."}}, "run_times": {"relaxation_and_ground_state": ["The learned potential PET-MAD, first guess at the structure, which DFT may not use (10 atoms): 16 s on 4 vCPUs (AMD EPYC).", "r²SCAN+rVV10 single point, 3 runs (10 atoms): from 11 s (5×5×5 k-mesh) to 16 s (3×3×3 k-mesh, spin-polarised) on 4 vCPUs (Intel Xeon), summing to 38 s.", "r²SCAN+rVV10 relaxation (10 atoms, 3×3×3 k-mesh, 5 steps): 19 s on 4 vCPUs (Intel Xeon).", "r²SCAN+rVV10 single point with band energies, 2 runs (10 atoms, 3×3×3 k-mesh): 10 s (bands at 6 k-points) and 18 s (bands at 22 k-points) on 4 vCPUs (Intel Xeon).", "r²SCAN+rVV10+SOC single point with band energies, 2 runs (10 atoms, 3×3×3 k-mesh): 5 s (with a search for the band edges over many further k-points) and 12 s (bands at 7 k-points) on 16 vCPUs.", "Together these used 11 vCPU-minutes."]}}